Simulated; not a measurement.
{"formula": "Sc5MgIr6", "space_group": "Immm", "property": "Mössbauer parameters", "of": {"nucleus": "193Ir"}, "method": {"name": "r²SCAN", "program": "dft", "known_error": "These runs use's own PAW data, which differ from the ground state's."}, "notes": ["Spin–orbit coupling is left out, which can move the gradients at and beside Ir. In our tests it moved some heavy elements' by next to nothing, and Bi's in Bi₂Se₃ by over half."], "caution": "Some of these results are doubtful; see the notes after them.", "values": {"sites": {"Ir1": {"isomer_shift_mm_per_s": 0.8, "quadrupole_splitting_mm_per_s": 0.84, "Vzz_1e21_V_per_m2": 5.17, "asymmetry": 0.61, "Vzz_axis": "along c"}, "Ir2": {"isomer_shift_mm_per_s": 0.93, "quadrupole_splitting_mm_per_s": -0.66, "Vzz_1e21_V_per_m2": -4.19, "asymmetry": 0.37, "Vzz_axis": "along its bonds to Mg and Sc"}}, "mean_isomer_shift_mm_per_s": 0.89}, "structure": {"cell": {"a": 4.51, "b": 6.39, "c": 13.521}, "sites": [["Sc", "2a", 0, 0, 0], ["Sc", "4i", 0, 0, 0.3374], ["Sc", "4j", 0.5, 0, 0.1672], ["Mg", "2d", 0.5, 0, 0.5], ["Ir", "4h", 0, 0.2524, 0.5], ["Ir", "8l", 0, 0.2491, 0.1673]], "relaxed_in": "r²SCAN", "starting_structure": "a calculated one from the Alexandria database"}, "ground_state": {"method": "r²SCAN", "program": "dft", "energy_above_hull_meV_per_atom": 0, "magnetic_order": "none"}, "notes_on_the_results": {"notes": ["The parameters are for atoms at rest. Velocities are for the γ ray of 73 keV. The splitting has the sign of eQVzz, for the ground level's tabulated quadrupole moment Q of +751 mb (Stone, IAEA, INDC(NDS)-0833, 2021). A site's number counts its element's sites in the structure's order.", "At Ir1, a coarser mesh of k-points changes the quadrupole splitting by 0.04 mm/s.", "At Ir2, a coarser mesh of k-points changes the quadrupole splitting by 0.05 mm/s.", "By Löwdin's projections in the DFT code, Ir1's d orbitals hold 8.22 electrons, and dxy + dx²−y² − (dxz + dyz)/2 − dz² is +0.06, with z along the axis of Vzz; Ir2's d orbitals hold 8.17 electrons, and dxy + dx²−y² − (dxz + dyz)/2 − dz² is −0.05, with z along the axis of Vzz. These counts move charge from anions to cations, so they compare only between sites with like neighbours, and to about 0.03 electron. A positive imbalance makes Vzz more positive, but uneven p orbitals, which aren't counted, often outweigh it.", "The isomer shift is against Ir metal, from the density at the nucleus by a straight line that is fitted to the measured shifts of 7 sites. So few sites make the known error itself unsure, and five of them are complex ions, which we calculated in salts of our own choice."]}, "run_times": {"this_property": ["r²SCAN single point with electric field gradients (12 atoms, 960 k-points): 68 s on 4 vCPUs (Intel Xeon).", "r²SCAN single point with electric field gradients on a coarser k-mesh as a check (12 atoms, 480 k-points): 74 s on 4 vCPUs (Intel Xeon).", "r²SCAN single point (12 atoms, 480 k-points): 14 s on 16 vCPUs (AMD EPYC).", "Together these used 13 vCPU-minutes."]}}